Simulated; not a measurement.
{"material": "amorphous Ba₀.₉Mg₀.₁O₁ on GaN", "family": "amorphous insulators on GaN and silicon carbide", "design": {"channel": "GaN", "host": "Ba", "guest": "Mg", "share": 0.1, "nitrogen": 0}, "what": "one periodic stack of amorphous Ba₀.₉Mg₀.₁O₁ and GaN(0001), with two interfaces", "formula": "Ba44Ga120Mg5H18N120O58", "method": "Quenched from the melt with the learned potential PET-MAD, and partly relaxed in r²SCAN with the channel's inner planes held. The barriers use this stack's line-up, HSE06 edges for the channel, and dielectric-dependent PBE0 edges for the vibrating glass. The channel is two mirrored halves, whose backs are capped with hydrogen and face each other across a gap.", "check_against_measurements": {"summary": "Barriers for holes were compared with 18 photoemission values from three groups, mostly of simple oxides on GaN. A change of insulator within one group's values was 0.63 eV off, against 1.03 eV for predicting no change, but among the metal oxides alone it was hardly better than predicting no change. Barriers for electrons failed the same check (1.6 eV off, no better than no change), and oxynitrides, the interface's own dipole and the other properties are unchecked.", "properties": {"barrier for holes": {"bar": "missed, with an error in a change of 0.63 eV, where 0.5 was allowed and predicting no change gives 1.03", "least_change_taken_as_resolved": "0.65 eV"}}, "failed": {"barrier for electrons": "an error in a change of 1.63 eV, against a bar of 0.50 and 1.60 for predicting no change"}}, "caveats": ["The hybrid's gaps of these glasses can miss those of real films by about 2 eV either way. Silica's is 9.9 eV against a measured 8.9 (Afanas'ev and Stesmans, 2000), and MgO's barriers on GaN are 2.3 eV for holes and 0.1 for electrons, against a measured 1.2 and 2.8 (Supardan and colleagues, 2019)."], "caution": "Some of these results are doubtful; see the notes after them.", "quench_ps": 13.8, "barriers_ev": {"electrons": 0.976, "holes": -0.323}, "r2scan_gap_at_one_k_point_ev": 1.329, "largest_force_left_ev_angstrom": 0.103, "structure_from_learned_potential": {"lattice_angstrom": [[9.567, 5.524, 0.0], [-9.567, 5.524, 0.0], [0.0, 0.0, 54.672]], "sites_fractional": [["Ga", 0.9915, 0.5135, 0.5119], ["Ga", 0.1675, 0.8352, 0.504], ["Ga", 0.0033, 0.998, 0.5151], ["Ga", 0.1669, 0.3381, 0.5166], ["Ga", 0.3355, 0.6704, 0.5143], ["Ga", 0.3344, 0.1707, 0.5157], ["Ga", 0.5037, 0.5054, 0.5163], ["Ga", 0.6728, 0.8374, 0.5154], ["Ga", 0.496, 0.9963, 0.5124], ["Ga", 0.6592, 0.3285, 0.505], ["Ga", 0.8492, 0.6611, 0.5125], ["Ga", 0.8324, 0.1793, 0.5151], ["N", 0.1687, 0.6676, 0.5007], ["N", 0.3332, 0.0049, 0.5005], ["N", 0.1669, 0.1702, 0.5034], ["N", 0.3358, 0.5027, 0.5029], ["N", 0.5034, 0.8322, 0.5015], ["N", 0.4962, 0.3369, 0.5017], ["N", 0.6783, 0.6691, 0.504], ["N", 0.8383, 0.0095, 0.5036], ["N", 0.6619, 0.1628, 0.5005], ["N", 0.8237, 0.4918, 0.4976], ["N", 0.9995, 0.8335, 0.4997], ["N", 0.0021, 0.3455, 0.5032], ["Ga", 0.1679, 0.6643, 0.4645], ["Ga", 0.3362, 0.0038, 0.4647], ["Ga", 0.1664, 0.1675, 0.4671], ["Ga", 0.3332, 0.4996, 0.4669], ["Ga", 0.5007, 0.8322, 0.466], ["Ga", 0.4966, 0.3343, 0.4653], ["Ga", 0.6674, 0.6668, 0.467], ["Ga", 0.8338, 0.0011, 0.467], ["Ga", 0.6671, 0.1642, 0.4647], ["Ga", 0.8336, 0.5005, 0.4631], ["Ga", 0.9974, 0.8341, 0.4642], ["Ga", 0.0009, 0.3342, 0.4667], ["N", 0.0, 0.5, 0.454], ["N", 0.1667, 0.8333, 0.454], ["N", 0.0, 0.0, 0.454], ["N", 0.1667, 0.3333, 0.454], ["N", 0.3333, 0.6667, 0.454], ["N", 0.3333, 0.1667, 0.454], ["N", 0.5, 0.5, 0.454], ["N", 0.6667, 0.8333, 0.454], ["N", 0.5, 0.0, 0.454], ["N", 0.6667, 0.3333, 0.454], ["N", 0.8333, 0.6667, 0.454], ["N", 0.8333, 0.1667, 0.454], ["Ga", 0.0, 0.5, 0.4182], ["Ga", 0.1667, 0.8333, 0.4182], ["Ga", 0.0, 0.0, 0.4182], ["Ga", 0.1667, 0.3333, 0.4182], ["Ga", 0.3333, 0.6667, 0.4182], ["Ga", 0.3333, 0.1667, 0.4182], ["Ga", 0.5, 0.5, 0.4182], ["Ga", 0.6667, 0.8333, 0.4182], ["Ga", 0.5, 0.0, 0.4182], ["Ga", 0.6667, 0.3333, 0.4182], ["Ga", 0.8333, 0.6667, 0.4182], ["Ga", 0.8333, 0.1667, 0.4182], ["N", 0.1667, 0.6667, 0.4065], ["N", 0.3333, 1.0, 0.4065], ["N", 0.1667, 0.1667, 0.4065], ["N", 0.3333, 0.5, 0.4065], ["N", 0.5, 0.8333, 0.4065], ["N", 0.5, 0.3333, 0.4065], ["N", 0.6667, 0.6667, 0.4065], ["N", 0.8333, 1.0, 0.4065], ["N", 0.6667, 0.1667, 0.4065], ["N", 0.8333, 0.5, 0.4065], ["N", 0.0, 0.8333, 0.4065], ["N", 1.0, 0.3333, 0.4065], ["Ga", 0.1667, 0.6667, 0.3707], ["Ga", 0.3333, 1.0, 0.3707], ["Ga", 0.1667, 0.1667, 0.3707], ["Ga", 0.3333, 0.5, 0.3707], ["Ga", 0.5, 0.8333, 0.3707], ["Ga", 0.5, 0.3333, 0.3707], ["Ga", 0.6667, 0.6667, 0.3707], ["Ga", 0.8333, 1.0, 0.3707], ["Ga", 0.6667, 0.1667, 0.3707], ["Ga", 0.8333, 0.5, 0.3707], ["Ga", 0.0, 0.8333, 0.3707], ["Ga", 1.0, 0.3333, 0.3707], ["N", 0.0, 0.5, 0.359], ["N", 0.1667, 0.8333, 0.359], ["N", 0.0, 0.0, 0.359], ["N", 0.1667, 0.3333, 0.359], ["N", 0.3333, 0.6667, 0.359], ["N", 0.3333, 0.1667, 0.359], ["N", 0.5, 0.5, 0.359], ["N", 0.6667, 0.8333, 0.359], ["N", 0.5, 0.0, 0.359], ["N", 0.6667, 0.3333, 0.359], ["N", 0.8333, 0.6667, 0.359], ["N", 0.8333, 0.1667, 0.359], ["Ga", 0.0, 0.5, 0.3232], ["Ga", 0.1667, 0.8333, 0.3232], ["Ga", 0.0, 0.0, 0.3232], ["Ga", 0.1667, 0.3333, 0.3232], ["Ga", 0.3333, 0.6667, 0.3232], ["Ga", 0.3333, 0.1667, 0.3232], ["Ga", 0.5, 0.5, 0.3232], ["Ga", 0.6667, 0.8333, 0.3232], ["Ga", 0.5, 0.0, 0.3232], ["Ga", 0.6667, 0.3333, 0.3232], ["Ga", 0.8333, 0.6667, 0.3232], ["Ga", 0.8333, 0.1667, 0.3232], ["N", 0.1667, 0.6667, 0.3115], ["N", 0.3333, 1.0, 0.3115], ["N", 0.1667, 0.1667, 0.3115], ["N", 0.3333, 0.5, 0.3115], ["N", 0.5, 0.8333, 0.3115], ["N", 0.5, 0.3333, 0.3115], ["N", 0.6667, 0.6667, 0.3115], ["N", 0.8333, 1.0, 0.3115], ["N", 0.6667, 0.1667, 0.3115], ["N", 0.8333, 0.5, 0.3115], ["N", 0.0, 0.8333, 0.3115], ["N", 1.0, 0.3333, 0.3115], ["H", 0.3333, 1.0, 0.2928], ["H", 0.1667, 0.1667, 0.2928], ["H", 0.3333, 0.5, 0.2928], ["H", 0.5, 0.8333, 0.2928], ["H", 0.6667, 0.6667, 0.2928], ["H", 0.6667, 0.1667, 0.2928], ["H", 0.8333, 0.5, 0.2928], ["H", 0.0, 0.8333, 0.2928], ["H", 1.0, 0.3333, 0.2928], ["Ga", 0.0223, 0.5096, 0.0012], ["Ga", 0.17, 0.8413, 0.0103], ["Ga", 0.0008, 0.0068, 0.9992], ["Ga", 0.1647, 0.3318, 0.0116], ["Ga", 0.3147, 0.6521, 0.0003], ["Ga", 0.3397, 0.1749, 0.9976], ["Ga", 0.4994, 0.5045, 0.9982], ["Ga", 0.6706, 0.8308, 0.9965], ["Ga", 0.4913, 0.9895, 0.9973], ["Ga", 0.6714, 0.3372, 0.9971], ["Ga", 0.8485, 0.6674, 0.9975], ["Ga", 0.8331, 0.1655, 0.997], ["N", 0.1705, 0.6766, 0.0155], ["N", 0.3383, 0.0091, 0.0122], ["N", 0.1705, 0.1665, 0.0127], ["N", 0.3337, 0.5, 0.0136], ["N", 0.4944, 0.8214, 0.0092], ["N", 0.5049, 0.3395, 0.0105], ["N", 0.6755, 0.6665, 0.0095], ["N", 0.831, 0.0001, 0.0109], ["N", 0.6624, 0.1618, 0.009], ["N", 0.8451, 0.4995, 0.0105], ["N", 0.0008, 0.8396, 0.0123], ["N", 0.996, 0.3316, 0.0128], ["Ga", 0.1671, 0.6655, 0.0502], ["Ga", 0.3386, 0.0052, 0.0483], ["Ga", 0.1674, 0.162, 0.0486], ["Ga", 0.338, 0.5038, 0.0491], ["Ga", 0.5005, 0.8324, 0.046], ["Ga", 0.5014, 0.3348, 0.0463], ["Ga", 0.6682, 0.6674, 0.046], ["Ga", 0.832, 1.0, 0.0466], ["Ga", 0.6662, 0.1664, 0.0457], ["Ga", 0.8337, 0.4998, 0.0466], ["Ga", 0.9958, 0.8331, 0.0483], ["Ga", 0.9946, 0.3322, 0.0488], ["N", 0.0, 0.5, 0.0592], ["N", 0.1667, 0.8333, 0.0592], ["N", 0.0, 0.0, 0.0592], ["N", 0.1667, 0.3333, 0.0592], ["N", 0.3333, 0.6667, 0.0592], ["N", 0.3333, 0.1667, 0.0592], ["N", 0.5, 0.5, 0.0592], ["N", 0.6667, 0.8333, 0.0592], ["N", 0.5, 0.0, 0.0592], ["N", 0.6667, 0.3333, 0.0592], ["N", 0.8333, 0.6667, 0.0592], ["N", 0.8333, 0.1667, 0.0592], ["Ga", 0.0, 0.5, 0.095], ["Ga", 0.1667, 0.8333, 0.095], ["Ga", 0.0, 0.0, 0.095], ["Ga", 0.1667, 0.3333, 0.095], ["Ga", 0.3333, 0.6667, 0.095], ["Ga", 0.3333, 0.1667, 0.095], ["Ga", 0.5, 0.5, 0.095], ["Ga", 0.6667, 0.8333, 0.095], ["Ga", 0.5, 0.0, 0.095], ["Ga", 0.6667, 0.3333, 0.095], ["Ga", 0.8333, 0.6667, 0.095], ["Ga", 0.8333, 0.1667, 0.095], ["N", 0.1667, 0.6667, 0.1067], ["N", 0.3333, 1.0, 0.1067], ["N", 0.1667, 0.1667, 0.1067], ["N", 0.3333, 0.5, 0.1067], ["N", 0.5, 0.8333, 0.1067], ["N", 0.5, 0.3333, 0.1067], ["N", 0.6667, 0.6667, 0.1067], ["N", 0.8333, 1.0, 0.1067], ["N", 0.6667, 0.1667, 0.1067], ["N", 0.8333, 0.5, 0.1067], ["N", 0.0, 0.8333, 0.1067], ["N", 1.0, 0.3333, 0.1067], ["Ga", 0.1667, 0.6667, 0.1425], ["Ga", 0.3333, 1.0, 0.1425], ["Ga", 0.1667, 0.1667, 0.1425], ["Ga", 0.3333, 0.5, 0.1425], ["Ga", 0.5, 0.8333, 0.1425], ["Ga", 0.5, 0.3333, 0.1425], ["Ga", 0.6667, 0.6667, 0.1425], ["Ga", 0.8333, 1.0, 0.1425], ["Ga", 0.6667, 0.1667, 0.1425], ["Ga", 0.8333, 0.5, 0.1425], ["Ga", 0.0, 0.8333, 0.1425], ["Ga", 1.0, 0.3333, 0.1425], ["N", 0.0, 0.5, 0.1542], ["N", 0.1667, 0.8333, 0.1542], ["N", 0.0, 0.0, 0.1542], ["N", 0.1667, 0.3333, 0.1542], ["N", 0.3333, 0.6667, 0.1542], ["N", 0.3333, 0.1667, 0.1542], ["N", 0.5, 0.5, 0.1542], ["N", 0.6667, 0.8333, 0.1542], ["N", 0.5, 0.0, 0.1542], ["N", 0.6667, 0.3333, 0.1542], ["N", 0.8333, 0.6667, 0.1542], ["N", 0.8333, 0.1667, 0.1542], ["Ga", 0.0, 0.5, 0.19], ["Ga", 0.1667, 0.8333, 0.19], ["Ga", 0.0, 0.0, 0.19], ["Ga", 0.1667, 0.3333, 0.19], ["Ga", 0.3333, 0.6667, 0.19], ["Ga", 0.3333, 0.1667, 0.19], ["Ga", 0.5, 0.5, 0.19], ["Ga", 0.6667, 0.8333, 0.19], ["Ga", 0.5, 0.0, 0.19], ["Ga", 0.6667, 0.3333, 0.19], ["Ga", 0.8333, 0.6667, 0.19], ["Ga", 0.8333, 0.1667, 0.19], ["N", 0.1667, 0.6667, 0.2017], ["N", 0.3333, 1.0, 0.2017], ["N", 0.1667, 0.1667, 0.2017], ["N", 0.3333, 0.5, 0.2017], ["N", 0.5, 0.8333, 0.2017], ["N", 0.5, 0.3333, 0.2017], ["N", 0.6667, 0.6667, 0.2017], ["N", 0.8333, 1.0, 0.2017], ["N", 0.6667, 0.1667, 0.2017], ["N", 0.8333, 0.5, 0.2017], ["N", 0.0, 0.8333, 0.2017], ["N", 1.0, 0.3333, 0.2017], ["H", 0.3333, 1.0, 0.2204], ["H", 0.1667, 0.1667, 0.2204], ["H", 0.3333, 0.5, 0.2204], ["H", 0.5, 0.8333, 0.2204], ["H", 0.6667, 0.6667, 0.2204], ["H", 0.6667, 0.1667, 0.2204], ["H", 0.8333, 0.5, 0.2204], ["H", 0.0, 0.8333, 0.2204], ["H", 1.0, 0.3333, 0.2204], ["Ba", 0.8775, 0.4797, 0.6289], ["Ba", 0.4528, 0.7665, 0.9418], ["O", 0.0741, 0.6137, 0.7032], ["Ba", 0.2929, 0.7426, 0.6163], ["O", 0.8723, 0.1862, 0.9642], ["O", 0.4753, 0.8165, 0.6528], ["O", 0.845, 0.612, 0.7442], ["O", 0.1663, 0.55, 0.9756], ["O", 0.0602, 0.8776, 0.6676], ["O", 0.7221, 0.5684, 0.8914], ["Ba", 0.1904, 0.1814, 0.902], ["Ba", 0.6192, 0.3201, 0.7178], ["O", 0.1148, 0.5227, 0.6457], ["O", 0.7949, 0.8508, 0.6065], ["Ba", 0.5116, 0.2988, 0.6514], ["O", 0.5332, 0.9069, 0.9015], ["Ba", 0.2829, 0.6065, 0.6817], ["Ba", 0.8814, 0.0518, 0.57], ["O", 0.2694, 0.0581, 0.6032], ["O", 0.456, 0.243, 0.8922], ["O", 0.4738, 0.9828, 0.5448], ["O", 0.0377, 0.6858, 0.5997], ["Ba", 0.5661, 0.9976, 0.7557], ["O", 0.3235, 0.5254, 0.5979], ["Ba", 0.5965, 0.1715, 0.5742], ["Ba", 0.8998, 0.8582, 0.7551], ["O", 0.446, 0.4738, 0.6663], ["O", 0.1879, 0.9404, 0.9098], ["O", 0.0211, 0.0276, 0.9665], ["Ba", 0.0351, 0.8892, 0.6231], ["O", 0.1695, 0.3552, 0.5502], ["O", 0.7511, 0.2896, 0.9101], ["Ba", 0.103, 0.312, 0.6355], ["O", 0.8964, 0.0016, 0.914], ["O", 0.1673, 0.4007, 0.915], ["Ba", 0.5399, 0.6275, 0.6284], ["O", 0.747, 0.416, 0.6725], ["O", 0.3629, 0.1068, 0.833], ["Ba", 0.0319, 0.0574, 0.6918], ["O", 0.139, 0.927, 0.7282], ["Ba", 0.1499, 0.9019, 0.9531], ["O", 0.8859, 0.1269, 0.6629], ["Ba", 0.8143, 0.5941, 0.842], ["O", 0.6829, 0.3608, 0.9641], ["Ba", 0.7757, 0.1011, 0.8887], ["Ba", 0.0353, 0.0166, 0.8317], ["Ba", 0.3555, 0.9792, 0.876], ["O", 0.1023, 0.9782, 0.7877], ["O", 0.1401, 0.2345, 0.8606], ["Ba", 0.1193, 0.6978, 0.743], ["Mg", 0.8587, 0.0091, 0.9491], ["O", 0.9034, 0.6769, 0.9655], ["Ba", 0.5156, 0.1571, 0.9359], ["O", 0.1667, 0.3331, 0.6929], ["O", 0.7172, 0.3409, 0.8533], ["Ba", 0.657, 0.9594, 0.6898], ["O", 0.0052, 0.9508, 0.5471], ["O", 0.3276, 0.174, 0.9645], ["O", 0.9448, 0.6104, 0.5377], ["O", 0.4412, 0.416, 0.7301], ["Ba", 0.7122, 0.0079, 0.6263], ["Ba", 0.9452, 0.8196, 0.8906], ["Ba", 0.2041, 0.3329, 0.9561], ["Mg", 0.6655, 0.3621, 0.8869], ["Ba", 0.2809, 0.9303, 0.6913], ["O", 0.788, 0.855, 0.7107], ["O", 0.8889, 0.2722, 0.6054], ["Ba", 0.4219, 0.3498, 0.8483], ["Mg", 0.354, 0.3566, 0.6966], ["Ba", 0.5394, 0.6763, 0.7293], ["O", 0.4056, 0.8155, 0.7229], ["Ba", 0.5896, 0.719, 0.8812], ["O", 0.4273, 0.9412, 0.9659], ["Ba", 0.2767, 0.1496, 0.7538], ["O", 0.5143, 0.1974, 0.7647], ["O", 0.4992, 0.9365, 0.8037], ["Ba", 0.3588, 0.2961, 0.5847], ["O", 0.3938, 0.584, 0.8542], ["Ba", 0.0173, 0.4527, 0.5709], ["O", 0.6869, 0.8455, 0.9629], ["O", 0.6691, 0.8414, 0.5489], ["Ba", 0.8767, 0.6719, 0.6936], ["Ba", 0.9309, 0.3415, 0.6927], ["O", 0.7123, 0.1561, 0.7184], ["O", 0.7789, 0.8407, 0.8499], ["Ba", 0.921, 0.4113, 0.9419], ["Ba", 0.7466, 0.6601, 0.5731], ["O", 0.8177, 0.2199, 0.5472], ["Mg", 0.5037, 0.8448, 0.5608], ["O", 0.638, 0.744, 0.7704], ["O", 0.328, 0.68, 0.5482], ["Ba", 0.2435, 0.886, 0.811], ["O", 0.6122, 0.4486, 0.6073], ["O", 0.501, 0.5086, 0.5498], ["O", 0.5251, 0.931, 0.5927], ["O", 0.3827, 0.1929, 0.6922], ["Ba", 0.622, 0.4873, 0.7706], ["Ba", 0.2068, 0.9111, 0.5644], ["Ba", 0.595, 0.1957, 0.8141], ["Mg", 0.3409, 0.5263, 0.5619], ["O", 0.0829, 0.8248, 0.8505], ["O", 0.3635, 0.1675, 0.548], ["Ba", 0.1573, 0.462, 0.8707], ["Ba", 0.5713, 0.751, 0.8149], ["O", 0.6072, 0.5007, 0.815], ["Ba", 0.6783, 0.5699, 0.9425], ["O", 0.4607, 0.5266, 0.9663]]}, "structure_after_r2scan": {"lattice_angstrom": [[9.567, 5.524, 0.0], [-9.567, 5.524, 0.0], [0.0, 0.0, 54.672]], "sites_fractional": [["Ga", 0.9905, 0.5116, 0.5126], ["Ga", 0.1671, 0.8344, 0.5055], ["Ga", 0.0031, 0.9968, 0.5153], ["Ga", 0.1664, 0.3364, 0.5163], ["Ga", 0.3343, 0.6691, 0.5142], ["Ga", 0.3328, 0.1676, 0.516], ["Ga", 0.5029, 0.503, 0.5158], ["Ga", 0.6696, 0.835, 0.5159], ["Ga", 0.496, 0.9956, 0.5133], ["Ga", 0.6602, 0.3276, 0.5058], ["Ga", 0.8481, 0.6603, 0.513], ["Ga", 0.8325, 0.1758, 0.5153], ["N", 0.1669, 0.6663, 0.5008], ["N", 0.333, 0.003, 0.5006], ["N", 0.1664, 0.1687, 0.503], ["N", 0.3354, 0.5018, 0.5025], ["N", 0.5021, 0.8314, 0.5014], ["N", 0.496, 0.3342, 0.5017], ["N", 0.6774, 0.6683, 0.5039], ["N", 0.837, 0.0062, 0.5036], ["N", 0.6623, 0.1618, 0.5007], ["N", 0.8237, 0.4914, 0.4979], ["N", 0.9991, 0.8318, 0.4999], ["N", 0.0013, 0.344, 0.5031], ["Ga", 0.1676, 0.6646, 0.465], ["Ga", 0.3357, 0.0032, 0.4651], ["Ga", 0.1663, 0.1673, 0.4672], ["Ga", 0.3331, 0.4996, 0.4669], ["Ga", 0.5007, 0.8324, 0.4663], ["Ga", 0.4968, 0.3339, 0.4656], ["Ga", 0.6678, 0.6671, 0.4673], ["Ga", 0.8336, 0.0007, 0.4674], ["Ga", 0.6669, 0.164, 0.4651], ["Ga", 0.8335, 0.5004, 0.4635], ["Ga", 0.9978, 0.8339, 0.4646], ["Ga", 0.0009, 0.3344, 0.467], ["N", 0.0, 0.5, 0.454], ["N", 0.1667, 0.8333, 0.454], ["N", 0.0, 0.0, 0.454], ["N", 0.1667, 0.3333, 0.454], ["N", 0.3333, 0.6667, 0.454], ["N", 0.3333, 0.1667, 0.454], ["N", 0.5, 0.5, 0.454], ["N", 0.6667, 0.8333, 0.454], ["N", 0.5, 0.0, 0.454], ["N", 0.6667, 0.3333, 0.454], ["N", 0.8333, 0.6667, 0.454], ["N", 0.8333, 0.1667, 0.454], ["Ga", 0.0, 0.5, 0.4182], ["Ga", 0.1667, 0.8333, 0.4182], ["Ga", 0.0, 0.0, 0.4182], ["Ga", 0.1667, 0.3333, 0.4182], ["Ga", 0.3333, 0.6667, 0.4182], ["Ga", 0.3333, 0.1667, 0.4182], ["Ga", 0.5, 0.5, 0.4182], ["Ga", 0.6667, 0.8333, 0.4182], ["Ga", 0.5, 0.0, 0.4182], ["Ga", 0.6667, 0.3333, 0.4182], ["Ga", 0.8333, 0.6667, 0.4182], ["Ga", 0.8333, 0.1667, 0.4182], ["N", 0.1667, 0.6667, 0.4065], ["N", 0.3333, 1.0, 0.4065], ["N", 0.1667, 0.1667, 0.4065], ["N", 0.3333, 0.5, 0.4065], ["N", 0.5, 0.8333, 0.4065], ["N", 0.5, 0.3333, 0.4065], ["N", 0.6667, 0.6667, 0.4065], ["N", 0.8333, 1.0, 0.4065], ["N", 0.6667, 0.1667, 0.4065], ["N", 0.8333, 0.5, 0.4065], ["N", 0.0, 0.8333, 0.4065], ["N", 1.0, 0.3333, 0.4065], ["Ga", 0.1667, 0.6667, 0.3707], ["Ga", 0.3333, 1.0, 0.3707], ["Ga", 0.1667, 0.1667, 0.3707], ["Ga", 0.3333, 0.5, 0.3707], ["Ga", 0.5, 0.8333, 0.3707], ["Ga", 0.5, 0.3333, 0.3707], ["Ga", 0.6667, 0.6667, 0.3707], ["Ga", 0.8333, 1.0, 0.3707], ["Ga", 0.6667, 0.1667, 0.3707], ["Ga", 0.8333, 0.5, 0.3707], ["Ga", 0.0, 0.8333, 0.3707], ["Ga", 1.0, 0.3333, 0.3707], ["N", 0.0, 0.5, 0.359], ["N", 0.1667, 0.8333, 0.359], ["N", 0.0, 0.0, 0.359], ["N", 0.1667, 0.3333, 0.359], ["N", 0.3333, 0.6667, 0.359], ["N", 0.3333, 0.1667, 0.359], ["N", 0.5, 0.5, 0.359], ["N", 0.6667, 0.8333, 0.359], ["N", 0.5, 0.0, 0.359], ["N", 0.6667, 0.3333, 0.359], ["N", 0.8333, 0.6667, 0.359], ["N", 0.8333, 0.1667, 0.359], ["Ga", 0.0, 0.5, 0.3232], ["Ga", 0.1667, 0.8333, 0.3232], ["Ga", 0.0, 0.0, 0.3232], ["Ga", 0.1667, 0.3333, 0.3232], ["Ga", 0.3333, 0.6667, 0.3232], ["Ga", 0.3333, 0.1667, 0.3232], ["Ga", 0.5, 0.5, 0.3232], ["Ga", 0.6667, 0.8333, 0.3232], ["Ga", 0.5, 0.0, 0.3232], ["Ga", 0.6667, 0.3333, 0.3232], ["Ga", 0.8333, 0.6667, 0.3232], ["Ga", 0.8333, 0.1667, 0.3232], ["N", 0.1667, 0.6667, 0.3115], ["N", 0.3333, 1.0, 0.3115], ["N", 0.1667, 0.1667, 0.3115], ["N", 0.3333, 0.5, 0.3115], ["N", 0.5, 0.8333, 0.3115], ["N", 0.5, 0.3333, 0.3115], ["N", 0.6667, 0.6667, 0.3115], ["N", 0.8333, 1.0, 0.3115], ["N", 0.6667, 0.1667, 0.3115], ["N", 0.8333, 0.5, 0.3115], ["N", 0.0, 0.8333, 0.3115], ["N", 1.0, 0.3333, 0.3115], ["H", 0.3333, 1.0, 0.2928], ["H", 0.1667, 0.1667, 0.2928], ["H", 0.3333, 0.5, 0.2928], ["H", 0.5, 0.8333, 0.2928], ["H", 0.6667, 0.6667, 0.2928], ["H", 0.6667, 0.1667, 0.2928], ["H", 0.8333, 0.5, 0.2928], ["H", 0.0, 0.8333, 0.2928], ["H", 1.0, 0.3333, 0.2928], ["Ga", 0.0202, 0.5091, 0.0004], ["Ga", 0.1697, 0.8413, 0.0095], ["Ga", 0.9988, 0.0044, 0.999], ["Ga", 0.164, 0.3322, 0.0104], ["Ga", 0.3133, 0.6524, 0.0001], ["Ga", 0.338, 0.1735, 0.9975], ["Ga", 0.4976, 0.5034, 0.998], ["Ga", 0.6687, 0.8305, 0.9969], ["Ga", 0.4896, 0.9874, 0.9974], ["Ga", 0.6699, 0.3349, 0.997], ["Ga", 0.8449, 0.6654, 0.9975], ["Ga", 0.8324, 0.1639, 0.9972], ["N", 0.1685, 0.6758, 0.0152], ["N", 0.3377, 0.0088, 0.0124], ["N", 0.1686, 0.1661, 0.0125], ["N", 0.3329, 0.5002, 0.0134], ["N", 0.4932, 0.8207, 0.0097], ["N", 0.5038, 0.3386, 0.0105], ["N", 0.6732, 0.6653, 0.0097], ["N", 0.8307, 0.9991, 0.0113], ["N", 0.6615, 0.16, 0.0092], ["N", 0.8431, 0.498, 0.0105], ["N", 0.9995, 0.8378, 0.0122], ["N", 0.9954, 0.3319, 0.0127], ["Ga", 0.1669, 0.6657, 0.0498], ["Ga", 0.3382, 0.0049, 0.0481], ["Ga", 0.1672, 0.1627, 0.0482], ["Ga", 0.3374, 0.5033, 0.0488], ["Ga", 0.5001, 0.832, 0.046], ["Ga", 0.5013, 0.3348, 0.0461], ["Ga", 0.6679, 0.667, 0.0459], ["Ga", 0.832, 0.9998, 0.0466], ["Ga", 0.6659, 0.166, 0.0456], ["Ga", 0.8337, 0.4994, 0.0463], ["Ga", 0.9958, 0.8331, 0.048], ["Ga", 0.995, 0.3323, 0.0484], ["N", 0.0, 0.5, 0.0592], ["N", 0.1667, 0.8333, 0.0592], ["N", 0.0, 0.0, 0.0592], ["N", 0.1667, 0.3333, 0.0592], ["N", 0.3333, 0.6667, 0.0592], ["N", 0.3333, 0.1667, 0.0592], ["N", 0.5, 0.5, 0.0592], ["N", 0.6667, 0.8333, 0.0592], ["N", 0.5, 0.0, 0.0592], ["N", 0.6667, 0.3333, 0.0592], ["N", 0.8333, 0.6667, 0.0592], ["N", 0.8333, 0.1667, 0.0592], ["Ga", 0.0, 0.5, 0.095], ["Ga", 0.1667, 0.8333, 0.095], ["Ga", 0.0, 0.0, 0.095], ["Ga", 0.1667, 0.3333, 0.095], ["Ga", 0.3333, 0.6667, 0.095], ["Ga", 0.3333, 0.1667, 0.095], ["Ga", 0.5, 0.5, 0.095], ["Ga", 0.6667, 0.8333, 0.095], ["Ga", 0.5, 0.0, 0.095], ["Ga", 0.6667, 0.3333, 0.095], ["Ga", 0.8333, 0.6667, 0.095], ["Ga", 0.8333, 0.1667, 0.095], ["N", 0.1667, 0.6667, 0.1067], ["N", 0.3333, 1.0, 0.1067], ["N", 0.1667, 0.1667, 0.1067], ["N", 0.3333, 0.5, 0.1067], ["N", 0.5, 0.8333, 0.1067], ["N", 0.5, 0.3333, 0.1067], ["N", 0.6667, 0.6667, 0.1067], ["N", 0.8333, 1.0, 0.1067], ["N", 0.6667, 0.1667, 0.1067], ["N", 0.8333, 0.5, 0.1067], ["N", 0.0, 0.8333, 0.1067], ["N", 1.0, 0.3333, 0.1067], ["Ga", 0.1667, 0.6667, 0.1425], ["Ga", 0.3333, 1.0, 0.1425], ["Ga", 0.1667, 0.1667, 0.1425], ["Ga", 0.3333, 0.5, 0.1425], ["Ga", 0.5, 0.8333, 0.1425], ["Ga", 0.5, 0.3333, 0.1425], ["Ga", 0.6667, 0.6667, 0.1425], ["Ga", 0.8333, 1.0, 0.1425], ["Ga", 0.6667, 0.1667, 0.1425], ["Ga", 0.8333, 0.5, 0.1425], ["Ga", 0.0, 0.8333, 0.1425], ["Ga", 1.0, 0.3333, 0.1425], ["N", 0.0, 0.5, 0.1542], ["N", 0.1667, 0.8333, 0.1542], ["N", 0.0, 0.0, 0.1542], ["N", 0.1667, 0.3333, 0.1542], ["N", 0.3333, 0.6667, 0.1542], ["N", 0.3333, 0.1667, 0.1542], ["N", 0.5, 0.5, 0.1542], ["N", 0.6667, 0.8333, 0.1542], ["N", 0.5, 0.0, 0.1542], ["N", 0.6667, 0.3333, 0.1542], ["N", 0.8333, 0.6667, 0.1542], ["N", 0.8333, 0.1667, 0.1542], ["Ga", 0.0, 0.5, 0.19], ["Ga", 0.1667, 0.8333, 0.19], ["Ga", 0.0, 0.0, 0.19], ["Ga", 0.1667, 0.3333, 0.19], ["Ga", 0.3333, 0.6667, 0.19], ["Ga", 0.3333, 0.1667, 0.19], ["Ga", 0.5, 0.5, 0.19], ["Ga", 0.6667, 0.8333, 0.19], ["Ga", 0.5, 0.0, 0.19], ["Ga", 0.6667, 0.3333, 0.19], ["Ga", 0.8333, 0.6667, 0.19], ["Ga", 0.8333, 0.1667, 0.19], ["N", 0.1667, 0.6667, 0.2017], ["N", 0.3333, 1.0, 0.2017], ["N", 0.1667, 0.1667, 0.2017], ["N", 0.3333, 0.5, 0.2017], ["N", 0.5, 0.8333, 0.2017], ["N", 0.5, 0.3333, 0.2017], ["N", 0.6667, 0.6667, 0.2017], ["N", 0.8333, 1.0, 0.2017], ["N", 0.6667, 0.1667, 0.2017], ["N", 0.8333, 0.5, 0.2017], ["N", 0.0, 0.8333, 0.2017], ["N", 1.0, 0.3333, 0.2017], ["H", 0.3333, 1.0, 0.2204], ["H", 0.1667, 0.1667, 0.2204], ["H", 0.3333, 0.5, 0.2204], ["H", 0.5, 0.8333, 0.2204], ["H", 0.6667, 0.6667, 0.2204], ["H", 0.6667, 0.1667, 0.2204], ["H", 0.8333, 0.5, 0.2204], ["H", 0.0, 0.8333, 0.2204], ["H", 1.0, 0.3333, 0.2204], ["Ba", 0.8622, 0.4363, 0.6314], ["Ba", 0.4495, 0.7577, 0.9422], ["O", 0.0388, 0.5545, 0.704], ["Ba", 0.2736, 0.6978, 0.6172], ["O", 0.8741, 0.182, 0.9647], ["O", 0.4502, 0.7572, 0.6538], ["O", 0.8207, 0.5573, 0.7475], ["O", 0.1653, 0.5481, 0.9754], ["O", 0.0064, 0.8056, 0.6694], ["O", 0.7048, 0.5356, 0.8924], ["Ba", 0.1584, 0.1475, 0.9021], ["Ba", 0.5682, 0.2496, 0.7152], ["O", 0.095, 0.4672, 0.646], ["O", 0.7744, 0.8179, 0.6062], ["Ba", 0.4725, 0.232, 0.6471], ["O", 0.508, 0.8714, 0.9003], ["Ba", 0.25, 0.5511, 0.6827], ["Ba", 0.8712, 0.032, 0.5715], ["O", 0.2235, 0.0485, 0.6058], ["O", 0.4384, 0.2111, 0.8919], ["O", 0.4733, 0.9822, 0.5455], ["O", 0.0211, 0.6501, 0.6008], ["Ba", 0.5277, 0.9495, 0.7563], ["O", 0.3302, 0.5199, 0.5964], ["Ba", 0.6056, 0.1714, 0.5766], ["Ba", 0.8603, 0.7979, 0.7565], ["O", 0.3813, 0.3892, 0.6606], ["O", 0.1564, 0.9064, 0.9102], ["O", 0.016, 0.0193, 0.9662], ["Ba", 0.0042, 0.8444, 0.6246], ["O", 0.1707, 0.3524, 0.5496], ["O", 0.732, 0.2586, 0.9114], ["Ba", 0.0979, 0.2523, 0.6428], ["O", 0.881, 0.9864, 0.9139], ["O", 0.1571, 0.3803, 0.914], ["Ba", 0.5214, 0.584, 0.63], ["O", 0.7058, 0.3524, 0.6725], ["O", 0.3522, 0.0686, 0.8354], ["Ba", 0.9815, 0.9855, 0.6938], ["O", 0.0968, 0.8691, 0.7294], ["Ba", 0.1395, 0.8863, 0.9533], ["O", 0.8465, 0.0648, 0.6647], ["Ba", 0.7889, 0.5523, 0.8422], ["O", 0.679, 0.3508, 0.964], ["Ba", 0.7499, 0.0734, 0.8873], ["Ba", 0.9825, 0.972, 0.8312], ["Ba", 0.3314, 0.9456, 0.877], ["O", 0.0656, 0.949, 0.7888], ["O", 0.0984, 0.1887, 0.8607], ["Ba", 0.0883, 0.6417, 0.7438], ["Mg", 0.8525, 0.0014, 0.949], ["O", 0.8953, 0.6697, 0.9656], ["Ba", 0.5018, 0.1455, 0.9363], ["O", 0.1258, 0.2667, 0.6911], ["O", 0.7221, 0.3031, 0.8557], ["Ba", 0.6156, 0.8979, 0.6911], ["O", 0.0086, 0.9514, 0.547], ["O", 0.3222, 0.17, 0.9647], ["O", 0.9412, 0.606, 0.5383], ["O", 0.4033, 0.3549, 0.7265], ["Ba", 0.6851, 0.9714, 0.6266], ["Ba", 0.916, 0.7922, 0.8893], ["Ba", 0.1992, 0.326, 0.9552], ["Mg", 0.6496, 0.3299, 0.8871], ["Ba", 0.233, 0.8632, 0.692], ["O", 0.7395, 0.7837, 0.7127], ["O", 0.8381, 0.2308, 0.6036], ["Ba", 0.3854, 0.3026, 0.8483], ["Mg", 0.3128, 0.2881, 0.6936], ["Ba", 0.4925, 0.6134, 0.7318], ["O", 0.3672, 0.7596, 0.7236], ["Ba", 0.5462, 0.6694, 0.8812], ["O", 0.4191, 0.9319, 0.9666], ["Ba", 0.2351, 0.0999, 0.753], ["O", 0.4676, 0.1396, 0.7645], ["O", 0.4719, 0.893, 0.8041], ["Ba", 0.3371, 0.2822, 0.5839], ["O", 0.3579, 0.5365, 0.8525], ["Ba", 0.0089, 0.4325, 0.5727], ["O", 0.6817, 0.8444, 0.9637], ["O", 0.6596, 0.8372, 0.5491], ["Ba", 0.8335, 0.6036, 0.6962], ["Ba", 0.8912, 0.2796, 0.6936], ["O", 0.6811, 0.1005, 0.72], ["O", 0.7348, 0.7878, 0.8502], ["Ba", 0.9118, 0.3947, 0.9404], ["Ba", 0.7341, 0.6278, 0.5747], ["O", 0.8203, 0.2131, 0.5472], ["Mg", 0.4932, 0.8396, 0.562], ["O", 0.5968, 0.6697, 0.7725], ["O", 0.3236, 0.6754, 0.5477], ["Ba", 0.2203, 0.8639, 0.8107], ["O", 0.5955, 0.4086, 0.6054], ["O", 0.4993, 0.5019, 0.549], ["O", 0.4939, 0.9139, 0.5943], ["O", 0.3427, 0.1258, 0.6886], ["Ba", 0.5905, 0.4226, 0.7711], ["Ba", 0.2046, 0.9071, 0.5671], ["Ba", 0.5826, 0.1616, 0.8167], ["Mg", 0.343, 0.5243, 0.5609], ["O", 0.0475, 0.7931, 0.8493], ["O", 0.3552, 0.1581, 0.5482], ["Ba", 0.1203, 0.4202, 0.8691], ["Ba", 0.5295, 0.7041, 0.8149], ["O", 0.581, 0.4188, 0.8162], ["Ba", 0.6715, 0.5546, 0.9419], ["O", 0.4581, 0.5209, 0.9661]]}, "definitions": "The barrier for holes is the channel's valence edge less the insulator's, and that for electrons is the insulator's conduction edge less the channel's. By our own rule, the glass's valence edge passes over one filled level for every 20 anions, which in oxides usually puts it 0.2 to 0.7 eV under the highest, and with nitrogen can put it further. Its conduction edge passes over up to as many empty levels that are spread over fewer than ten atoms.", "notes_on_the_results": {"known_limit": "Against 12 measured cases on GaN and SiC, ten of this method's conduction edges were within about 0.8 eV, as often high as low. MgO's was about 3 eV too low, and that of an oxide of Al and Ti 1.5 eV too high. So a change in the barrier for electrons between insulators was no better than predicting none. "}, "run_times": ["r²SCAN and HSE06 on the channel's crystal (4 atoms): 11 s on 16 vCPUs (Intel Xeon).", "melt, quench and vibrations of the glass with PET-MAD, 6 runs (92 atoms): 1,745 to 1,849 s each on 4 vCPUs (AMD EPYC).", "r²SCAN relaxation of the glass in the DFT code, 6 runs (92 atoms): 129 to 1,121 s each on 16 vCPUs (AMD EPYC, Intel Xeon).", "levels of the glass in the DFT code, once with HSE06 and twice with dielectric-dependent PBE0, 6 runs (92 atoms): 291 to 591 s each on 16 vCPUs (AMD EPYC, Intel Xeon).", "melt and quench of the insulator on the channel with PET-MAD, 10 runs (275 atoms): 968 to 1,641 s each on 16 vCPUs (AMD EPYC).", "r²SCAN relaxation of the stack in the DFT code, 10 runs (365 atoms): 749 to 1,557 s each on 16 vCPUs (AMD EPYC, Intel Xeon)."]}